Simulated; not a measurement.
{"formula": "V2WPd", "space_group": "Cmmm", "property": "Bader charges", "method": {"name": "r²SCAN, with Bader's analysis of the density", "program": "our DFT code", "known_error": "In our tests on over 100 crystals, our DFT code's and VASP's mean charges of an element differed by 0.01 e in the median, and by about 0.3 e at most, in perchlorates, where our DFT code's match a calculation with all the electrons."}, "notes": ["A Bader charge is not an oxidation state: in a salt it's usually smaller, and in an alloy it also counts how the atoms share the space.", "Our own script averages the atoms' charges, and gives any maximum of the density on a bond between two like atoms of a non-metal or metalloid to those atoms.", "Electrons between the atoms, as in an electride, count as an atom's unless the density has a maximum there.", "The values leave out spin–orbit coupling.", "The remaining notes are on the crystal's structure and ground state.", "r²SCAN can give a metal moments that are too large, or that the real one lacks, and can choose the wrong order."], "values": {"mean_charges_e": {"V": 0.71, "W": -0.59, "Pd": -0.83}, "mean_basin_volumes_Å3": {"V": 11.3, "W": 18.0, "Pd": 17.3}}, "structure": {"cell": {"a": 3.179, "b": 4.278, "c": 8.525}, "sites": [["V", "4k", 0, 0, 0.2529], ["W", "2b", 0.5, 0, 0], ["Pd", "2c", 0.5, 0, 0.5]], "relaxed_in": "r²SCAN", "starting_structure": "a calculated one from the Alexandria database"}, "ground_state": {"method": "r²SCAN", "program": "our DFT code", "energy_above_hull_meV_per_atom": 66, "magnetic_order": "antiferromagnetic"}, "run_times": {"this_property": ["Our DFT code, r²SCAN single point with Bader charges (8 atoms, 2,352 k-points, spin-polarised): 75 s on 16 vCPUs (Intel Xeon)."]}}